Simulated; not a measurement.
{"formula": "IrSi3", "space_group": "P6_3mc", "property": "sound speeds, the Debye temperature, and rough estimates of the thermal conductivity", "method": {"name": "Christoffel's equation for sound, starting from the crystal as relaxed in LAK", "program": "VASP 6.6.1", "in_general": "The elastic constants, from strained cells in the ground state's own method, give the speeds and the Debye temperature. Cahill's model gives the conductivity of a glass, and Slack's formula a rough one for the crystal, with no scattering calculated and the anharmonicity guessed from Poisson's ratio. In our test on 51 measured crystals, with r²SCAN's elastic constants, Slack's was typically off by a factor of 2.6, either way. The ground state's own program gives the stresses. Our own scripts fit the elastic constants to them, and apply the published formulas."}, "caution": "Some of these results are doubtful; see the notes after them.", "structure": {"cell": {"a": 4.725, "c": 6.466}, "sites": [["Ir", "2b", "1/3", "2/3", 0], ["Si", "6c", 0.1677, 0.8323, 0.3236]], "relaxed_in": "LAK", "starting_structure": "a calculated one from the Materials Project"}, "values": {"longitudinal_sound_speed_of_a_polycrystal_in_km/s": null, "shear_sound_speed_of_a_polycrystal_in_km/s": null, "Debye_mean_of_the_sound_speeds_in_km/s": null, "highest_sound_speed_in_any_direction_in_km/s": null, "lowest_sound_speed_in_any_direction_in_km/s": null, "acoustic_impedance_of_a_polycrystal_in_MRayl": null, "Debye_temperature_from_the_elastic_constants_in_K": null, "least_lattice_thermal_conductivity_at_300_K_by_Cahill's_model_in_W/(m_K)": null, "lattice_thermal_conductivity_at_300_K_by_Slack's_formula_in_W/(m_K)": null}, "notes_on_the_results": {"notes": ["Sound, from the elastic constants by VASP's LAK: there are no speeds to give.", "Stiffness: a strain of about 2% moves atoms by up to 0.35 Å, too far for the stresses to be taken as linear in it, so there are no reliable elastic constants. The crystal is very soft along that motion, or unstable. Atoms of the site Si move furthest, one of them roughly along [011], under the strain ε₁ = −0.5%, ε₂ = −1.5%, ε₄ = −1.5%, ε₅ = +2.6%, ε₆ = −1.7% (x along a and y in the plane of a and b).", "A linear fit to the stresses all the same gives, in GPa, C₁₁ = 41.0, C₁₂ = 355, C₁₃ = 47.4, C₃₃ = 159, C₄₄ = 14.9 (atoms relaxed under strains of about 2%, x along a and y in the plane of a and b). By those the crystal would be mechanically unstable. These numbers may be far off, and don't count as results."]}, "run_times": {"this_calculation": ["The learned potential PET-OMat, finite-difference Hessian to precondition DFT's relaxation, 4 runs (8 atoms): 11 to 12 s each on 4 vCPUs (Intel Xeon), summing to 47 s.", "VASP, LAK relaxation in a fixed cell for the elastic constants, 2 runs (8 atoms, 2,156 k-points, 4 steps): 4.2 to 4.5 min each on 16 vCPUs.", "VASP, LAK relaxation in a fixed cell for the elastic constants, 2 runs (8 atoms, 2,156 k-points, 12 steps): 31 to 48 min each on 32 vCPUs (Intel Xeon).", "Together these used 45 vCPU-hours."]}}